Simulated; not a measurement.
{"formula": "CaSc2O4", "space_group": "Pnma", "property": "elastic stiffness", "method": {"name": "r²SCAN, from the stresses under strains of about 1% with the atoms relaxed, at 0 K", "program": "dft", "known_error": "In our tests of r²SCAN on semiconductors and insulators without moments, the bulk modulus was typically 6% from the measured one (167 crystals), and the shear modulus 4%, mostly too high (57)."}, "notes": ["The constants are the independent ones, in Voigt's notation, with x along a and y in the plane of a and b.", "The first three moduli are a polycrystal's, as Hill's means of Reuss's and Voigt's bounds, and they give the sound speeds and the Debye temperature. The hydrostatic bulk modulus is a single crystal's, in the limit of zero pressure. The minimum conductivity is Cahill's estimate of what vibrations alone would carry in the same solid fully disordered, at high temperature, and isn't the crystal's.", "An elastically stable crystal can still have unstable vibrations.", "The remaining notes are on the crystal's structure and ground state.", "The gap in r²SCAN is typically 20 to 30% too narrow, by our tests."], "values": {"bulk_modulus_GPa": 158, "shear_modulus_GPa": 92.0, "young_modulus_GPa": 231, "poisson_ratio": 0.26, "elastically_stable": true, "elastic_constants_GPa": {"C11": 246, "C12": 79.8, "C13": 91.8, "C22": 354, "C23": 96.3, "C33": 304, "C44": 95.5, "C55": 81.8, "C66": 77.4}, "density_g_per_cm3": 3.92, "hydrostatic_bulk_modulus_GPa": 156, "bulk_modulus_bounds_GPa": [156, 160], "shear_modulus_bounds_GPa": [90.7, 93.3], "universal_anisotropy_index": 0.17, "bulk_over_shear_modulus": 1.72, "young_moduli_along_x_y_z_GPa": [210, 312, 257], "linear_compressibilities_along_x_y_z_per_TPa": [2.82, 1.67, 1.91], "longitudinal_sound_speed_km_per_s": 8.46, "transverse_sound_speed_km_per_s": 4.84, "mean_sound_speed_km_per_s": 5.38, "debye_temperature_K": 705, "minimum_lattice_thermal_conductivity_W_per_m_K": 2.0}, "measured": ["Measured: density 3.89 g/cm³."], "structure": {"cell": {"a": 9.44, "b": 3.137, "c": 11.095}, "sites": [["Ca", "4c", 0.2443, 0.25, 0.1527], ["Sc", "4c", 0.0701, 0.25, 0.3876], ["Sc", "4c", 0.0802, 0.25, 0.893], ["O", "4c", 0.08, 0.25, 0.5756], ["O", "4c", 0.2923, 0.25, 0.828], ["O", "4c", 0.3765, 0.25, 0.524], ["O", "4c", 0.478, 0.25, 0.284]], "relaxed_in": "r²SCAN", "starting_structure": "a measured one from the Crystallography Open Database"}, "ground_state": {"method": "r²SCAN", "program": "dft", "energy_above_hull_meV_per_atom": 0, "magnetic_order": "none"}, "run_times": {"this_property": ["r²SCAN relaxation in a fixed cell for the elastic constants, 7 runs (28 atoms, 81 k-points): from 16 s (3 steps) to 67 s (6 steps) on 16 vCPUs (AMD EPYC), summing to 4.6 min."]}}